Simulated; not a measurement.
{"formula": "Ra2NpN3", "space_group": "Cmme", "property": "altermagnetism and spin splitting", "method": {"name": "r²SCAN", "program": "dft", "known_error": "Its classing of a given order agreed with a second analysis for all 137 antiferromagnets in our tests, so it is as sure as the calculated order and structure."}, "notes": ["In the calculated order, spins are opposed in all of the Np–Np pairs at 4.33 Å and in none at 4.42 Å. The real crystal's pattern can be another.", "The values leave out spin–orbit coupling.", "The remaining notes are on the crystal's structure and ground state.", "Nearly all the compounds of Ra from which the hull is built are copies of like elements' compounds, so a missing competing phase is likelier than usual.", "A partly filled 5f shell has several states in r²SCAN, and a calculation can end in one that is up to 0.1 eV per atom above the lowest, with another gap and another ranking of the magnetic orders.", "The moments on neptunium are the spins alone, without the orbital moment, which opposes the spin and is usually as large or larger. The real moments on neptunium, and their order, may be quite different, or they may vanish.", "r²SCAN puts the filled 5f levels of neptunium too high and the empty ones too low, so the real gap may be much wider than r²SCAN's.", "The ground state's band edges weren't searched for again with spin–orbit coupling, so its gap with that may be too wide. The ground state's two gaps alone don't show whether spin–orbit coupling has inverted the bands.", "With spin–orbit coupling a gap in r²SCAN is usually too narrow, unless the bands are inverted, so it needn't be nearer the real one than the gap without.", "r²SCAN can choose the wrong magnetic order, or give one to a crystal that really has none."], "values": {"is_altermagnet": false, "largest_spin_moment_within_a_sphere_μB": 1.33}, "structure": {"cell": {"a": 6.232, "b": 14.044, "c": 6.138}, "sites": [["Ra", "8m", 0, 0.0993, 0.2381], ["Np", "4g", 0, 0.25, 0.755], ["N", "4e", 0.25, 0.25, 0], ["N", "8m", 0, 0.111, 0.7335]], "relaxed_in": "r²SCAN", "starting_structure": "a guess, made by putting other elements into another crystal's structure, with its cell estimated from like compounds, by learned potentials and a fit to DFT's volumes"}, "ground_state": {"method": "r²SCAN", "program": "dft", "energy_above_hull_meV_per_atom": 0, "magnetic_order": "antiferromagnetic"}, "notes_on_the_results": {"notes": ["It isn't an altermagnet, since a translation takes one spin's atoms to the other's, which makes the two spins' bands the same at every k-point. None of the orders that were searched is one."]}}